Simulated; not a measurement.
{"formula": "LaSb5O12", "space_group": "R-3m", "property": "Mössbauer parameters", "of": {"nucleus": "121Sb"}, "method": {"name": "r²SCAN", "program": "dft", "known_error": "In our tests its isomer shifts missed 16 measured ones by 0.5 mm/s on average, and its quadrupole couplings missed 83 measured ones of various elements, three of them Sb's, by 10% in the median."}, "notes": ["The parameters are for atoms at rest. The coupling is eQVzz, for a tabulated quadrupole moment Q of −543 mb (Stone, IAEA, INDC(NDS)-0833, 2021). A site's number counts its element's sites in the structure's order.", "The isomer shift is against InSb, from the density at the nucleus by a straight line that is fitted to measured shifts. In our tests that line put InSb itself at +0.47 mm/s, and not at zero. How well it ranks similar crystals hasn't been tested.", "Spin–orbit coupling is left out, which can move the gradients at and beside Sb. In our tests it moved some heavy elements' by next to nothing, and Bi's in Bi₂Se₃ by over half.", "The remaining notes are on the crystal's structure and ground state.", "The gap in r²SCAN is typically 20 to 30% too narrow, by our tests."], "structure": {"cell": {"a": 7.307, "c": 16.551}, "sites": [["La", "3a", 0, 0, 0], ["Sb", "6c", 0, 0, 0.3476], ["Sb", "9d", 0.5, 0, 0.5], ["O", "18h", 0.1247, 0.8753, 0.1338], ["O", "18h", 0.1317, 0.8683, 0.7167]], "relaxed_in": "r²SCAN", "starting_structure": "a measured one from the Crystallography Open Database"}, "values": {"sites": {"Sb1": {"isomer_shift_mm_per_s": -3.97, "quadrupole_coupling_mm_per_s": 16.91, "Vzz_1e21_V_per_m2": -38.6, "asymmetry": 0, "Vzz_axis": "along c"}, "Sb2": {"isomer_shift_mm_per_s": 8.38, "quadrupole_coupling_mm_per_s": 1.95, "Vzz_1e21_V_per_m2": -4.45, "asymmetry": 0.09, "Vzz_axis": "at 44° to its shortest bond (to O)"}}, "mean_isomer_shift_mm_per_s": 3.44}, "ground_state": {"method": "r²SCAN", "program": "dft", "energy_above_hull_meV_per_atom": 0, "magnetic_order": "none"}, "notes_on_the_results": {"notes": ["By Löwdin's projections, Sb1's valence shell holds 1.70 s and 1.80 p electrons, of which the p orbital along the axis of Vzz holds 0.84 electrons, and the two across it 0.48 each on average; Sb2's valence shell holds 0.97 s and 1.77 p electrons, of which the p orbital along the axis of Vzz holds 0.60 electrons, and the two across it 0.58 each on average. These counts move charge from anions to cations, so they compare only between sites with like neighbours, and to about 0.03 electron. They can explain a change of tens of percent in a gradient, but no smaller one. In a few test crystals an s electron was worth about −19 mm/s of shift, and a p electron +1."]}, "run_times": {"this_property": ["r²SCAN single point with electric field gradients (18 atoms, 175 k-points): 10 s on 4 vCPUs (AMD EPYC).", "r²SCAN single point (18 atoms, 175 k-points): 23 s on 4 vCPUs (Intel Xeon).", "Together these used 2.2 vCPU-minutes."]}}